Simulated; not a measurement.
{"formula": "Sr2ScNi9", "space_group": "R-3m", "property": "plasma frequency and Fermi velocity", "method": {"name": "r²SCAN", "program": "The DFT code and BoltzTraP2 26.3.1", "known_error": "In our tests on 28 metals, its plasma frequencies missed the measured ones by 13% in the median and were mostly too high, most of all in the magnets Fe and FeSn, at 1.7 and 2.6 times the measured."}, "notes": ["BoltzTraP2 interpolated the bands from 968 irreducible k-points. The sums over the Fermi surface are at 300 K, without spin–orbit coupling. The plasma frequency is Drude's, unscreened. All electrons are taken to have one mean free path λ, which isn't calculated. Correlations that make electrons heavier are left out.", "These are the figures of the magnetic order that is given, and can change much with that order.", "The remaining notes are on the crystal's structure and ground state.", "r²SCAN can give a metal moments that are too large, or that the real one lacks, and can choose the wrong order."], "caution": "The crystal's structure or ground state is in some doubt; see the notes after the results.", "structure": {"cell": {"a": 4.908, "c": 25.012}, "sites": [["Sr", "6c", 0, 0, 0.1392], ["Sc", "3a", 0, 0, 0], ["Ni", "3b", 0, 0, 0.5], ["Ni", "6c", 0, 0, 0.3325], ["Ni", "18h", 0.1653, 0.8347, 0.4094]], "relaxed_in": "r²SCAN", "starting_structure": "a calculated one from the Alexandria database"}, "values": {"plasma_frequency_eV": 2.9, "rms_fermi_velocity_1e5_m_per_s": 2.72, "resistivity_times_mean_free_path_1e-16_ohm_m2": 17.6, "lowest_plasma_frequency_eV": 2.21, "highest_plasma_frequency_eV": 3.19, "resistivity_times_mean_free_path_along_best_axis_1e-16_ohm_m2": 15.0, "resistivity_times_mean_free_path_along_worst_axis_1e-16_ohm_m2": 26.4, "spin_polarisation_of_current_percent": 0}, "ground_state": {"method": "r²SCAN", "program": "dft", "energy_above_hull_meV_per_atom": 107, "magnetic_order": "ferromagnetic", "kind_of_order_is_decided_in_this_method": false}, "notes_on_the_results": {"notes": ["The plasma frequency is 3.19 eV in the ab plane and 2.21 along c, with a root mean square of 2.90.", "The resistivity times λ is 15.0 × 10⁻¹⁶ Ω m² in the ab plane and 26.4 along c, with a harmonic mean of 17.6.", "The mean plasma frequency is 2.05 eV for the majority spin and 2.05 eV for the minority spin, which add in squares. In these sums the two spins have 0.17 and 0.47 states per eV and atom, with root-mean-square velocities of 3.76 and 2.23 × 10⁵ m/s. With one relaxation time, the current's spin polarisation is 0%.", "The remaining notes are on the crystal's structure and ground state.", "The magnetic order is undecided, since the lowest states are too close to rank with confidence."]}, "run_times": {"this_property": ["r²SCAN single point with band energies, 9 runs (12 atoms, 512 k-points, spin-polarised): from 25 s (bands at 58 k-points) to 2.1 min (bands at 396 k-points) on 16 vCPUs (Intel Xeon), summing to 10 min.", "BoltzTraP2, band interpolation and Boltzmann transport, 4 runs (12 atoms): from 9 s (18 bands, 58 irreducible k-points) to 16 s (19 bands, 968 irreducible k-points) on 4 vCPUs (AMD EPYC), summing to 47 s.", "Together these used 2.8 vCPU-hours."]}}